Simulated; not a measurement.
{"formula": "Mn2Cl3F", "space_group": "C2/m", "property": "magnetic ground state among collinear orders", "method": {"name": "r²SCAN+U+rVV10 (U = 1.7 eV on Mn)", "program": "dft", "known_error": "On oxides and halides with a U in our tests, it told rightly whether a magnet has a net moment or is an antiferromagnet in 158 of 184, missed measured ordered moments by 0.3 μB on average, and gave an order to 10 of 11 that really have none. Its competing phases and elements may have used any of our builds. Put on one zero, their energies agreed within 0.13 meV per atom in nine of ten, but about one magnetic run in fifty ended in another state."}, "notes": ["The moments are spins alone, and a site's is that within a sphere whose radius is about 0.4 of its atom's shortest bond.", "A label such as Mn1 counts that element's sites, in the structure's order.", "In our tests on five chlorides and bromides, the gap in r²SCAN with a U was up to 1.5 eV too narrow. We have tested no fluoride, whose gap may be several eV too narrow."], "caution": "Some of these results are doubtful; see the notes after them.", "structure": {"cell": {"a": 15.859, "b": 3.598, "c": 12.019, "beta": 128.15}, "sites": [["Mn", "4i", 0.2259, 0, 0.1062], ["Mn", "4i", 0.2706, 0, 0.6448], ["Cl", "4i", 0.1079, 0, 0.1815], ["Cl", "4i", 0.3578, 0, 0.5233], ["Cl", "4i", 0.3734, 0, 0.087], ["F", "4i", 0.214, 0, 0.7651]], "relaxed_in": "r²SCAN+U+rVV10 (U = 1.7 eV on Mn)", "starting_structure": "a calculated one from the Alexandria database"}, "values": {"magnetic_order": "antiferromagnetic", "kind_of_order_is_decided_in_this_method": true, "net_moment_μB_per_formula_unit": 0.0, "site_moments_μB": {"Mn1": [4.26, -4.26], "Mn2": [4.2, -4.2], "Cl1": [0.08, -0.08], "F": [0.08, -0.08]}, "list_of_orders": [{"order": "spins opposed in none of the Mn1–Mn2 pairs at 3.46 Å, none of the Mn2–Mn2 pairs at 3.60 Å, half of the Mn1–Mn1 pairs at 3.60 Å, all of the Mn2–Mn2 pairs at 3.63 Å and none of the Mn1–Mn1 pairs at 5.94 Å", "energy_meV_per_magnetic_atom": -2.3}, {"order": "the ground state's order (spins opposed in none of the Mn1–Mn2 pairs at 3.46 Å, none of the Mn2–Mn2 pairs at 3.60 Å, half of the Mn1–Mn1 pairs at 3.60 Å, all of the Mn2–Mn2 pairs at 3.63 Å and all of the Mn1–Mn1 pairs at 5.94 Å)", "energy_meV_per_magnetic_atom": -2.3}, {"order": "spins opposed in none of the Mn1–Mn2 pairs at 3.46 Å, none of the Mn2–Mn2 pairs at 3.60 Å, half of the Mn1–Mn1 pairs at 3.60 Å, none of the Mn2–Mn2 pairs at 3.63 Å and all of the Mn1–Mn1 pairs at 5.94 Å", "energy_meV_per_magnetic_atom": -1.6}, {"order": "parallel spins", "energy_meV_per_magnetic_atom": 0}, {"order": "spins opposed in all of the Mn1–Mn2 pairs at 3.46 Å, none of the Mn2–Mn2 pairs at 3.60 Å, half of the Mn1–Mn1 pairs at 3.60 Å, all of the Mn2–Mn2 pairs at 3.63 Å and all of the Mn1–Mn1 pairs at 5.94 Å", "energy_meV_per_magnetic_atom": 0.4}]}, "ground_state": {"method": "r²SCAN+U+rVV10", "program": "dft", "energy_above_hull_meV_per_atom": 40}, "notes_on_the_results": {"notes": ["By their coarse meshes of k-points, the list's energies can be several meV off.", "Spins are parallel out to 3.46 Å, and opposed in all of the Mn1–Mn1 pairs at 3.57 Å and in none at 3.60 Å. The spins form (001) layers 2.0 to 2.7 Å apart, two up and two down.", "This is the lowest state found from 31 collinear starts. The list's distances and energies, per Mn, are from rougher runs with fewer k-points, on the structure relaxed from parallel spins. With the two compared states relaxed and with the full k-points, this state lies 2.9 meV per Mn below parallel spins. The list leaves out further states, from −1.4 up."]}}